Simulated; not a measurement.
{"formula": "LaYSc2Se4", "space_group": "P2/m", "property": "band gap", "method": {"name": "HSE06, without phonons or spin–orbit coupling", "program": "dft", "known_error": "In our tests HSE06 closed several narrow gaps, of up to 0.3 eV, and an optical one of 0.75 eV. A zero can also be false where the real crystal has a lower symmetry."}, "notes": ["The calculation keeps the crystal's symmetry, so it could miss a gap that needs orbitals or charges to order, or atoms to pair."], "structure": {"cell": {"a": 6.979, "b": 4.014, "c": 7.016, "beta": 109.24}, "sites": [["La", "1a", 0, 0, 0], ["Y", "1e", 0.5, 0.5, 0], ["Sc", "1f", 0, 0.5, 0.5], ["Sc", "1g", 0.5, 0, 0.5], ["Se", "2m", 0.2514, 0, 0.7286], ["Se", "2n", 0.2682, 0.5, 0.2779]], "relaxed_in": "r²SCAN", "starting_structure": "a calculated one from the Alexandria database"}, "values": {"band_gap_eV": 0.0}, "ground_state": {"method": "r²SCAN", "program": "dft", "energy_above_hull_meV_per_atom": 47, "band_gap_eV": 0.0, "magnetic_order": "none"}, "run_times": {"this_property": ["HSE06 single point with band energies (8 atoms, 80 k-points, bands at 10 k-points): 84 s on 16 vCPUs (Intel Xeon)."]}}